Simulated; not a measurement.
{"formula": "Cs4KMg3F12", "space_group": "Im-3m", "property": "optical response and colour of a metal", "method": {"name": "r²SCAN", "program": "dft", "known_error": "In our tests on 21 metals, its reflectance near 633 nm missed the measured one by 4 percentage points in the median, but by 19 to 28 in copper, TiN and AuAl₂, and in an earlier test by 38 in VN."}, "notes": ["The spectrum is that of independent particles, without local fields or spin–orbit coupling. The free electrons' damping isn't calculated, but taken as 0.1 eV. The transitions between bands are smeared by 0.1 eV, and their lifetimes, which would smooth peaks and dips, are left out.", "A reflectance is a flat surface's at normal incidence, and the colour is that of its mirror reflection in daylight. They and ε are means over polarisations. The film is free-standing and has that mean ε, and the sunlight is AM1.5G. The sphere is far smaller than the wavelength, and a value for a range is a mean over photon energy.", "These are the figures of the magnetic order that is given, and can change much with that order. The plasma energy and colour can be far off if the moments are false.", "The lowest plasmon is taken as the first energy at which ε₁ rises through zero with an ε₂ under 2, or under 5 if that zero is sharp. The strongest peak of energy loss can lie far higher.", "The remaining notes are on the crystal's structure and ground state.", "Without a U, r²SCAN can turn an insulating oxide or halide with moments into a metal.", "r²SCAN can give a metal moments that are too large, or that the real one lacks, and can choose the wrong order."], "caution": "The crystal's structure or ground state is in some doubt; see the notes after the results.", "values": {"unscreened_plasma_energy_of_free_electrons_eV": 0.61, "lowest_plasmon_eV": 0.78, "interband_onset_eV": null, "width_of_clear_window_above_plasmon_eV": 9.2, "reflectance_percent": {"450 nm": 4, "550 nm": 3, "633 nm": 3, "650 nm": 3}, "permittivity_at_633_nm": {"ε1": 1.9, "ε2": 0.03}, "interband_ε2": {"0.5 eV": 1.5, "0.75 eV": 0.55, "1 eV": 0.33, "1.25 eV": 0.25, "1.5 eV": 0.14, "2 eV": 0.02, "3 eV": 0.0, "5 eV": 0.0}, "colour_CIELAB": {"L*": 20, "a*": -1, "b*": -3, "C*": 3}, "sunlight_absorbed_by_an_opaque_piece_percent": 94, "daylight_through_a_10_nm_film_percent": 99, "absorption_of_a_small_sphere_in_water_um2_per_um3": {"400 to 700 nm": 0.1, "700 to 1350 nm": 1.2}, "mean_interband_ε2_from_800_to_2500_nm": 0.47}, "structure": {"cell": {"a": 8.73}, "sites": [["Cs", "8c", 0.25, 0.25, 0.25], ["K", "2a", 0, 0, 0], ["Mg", "6b", 0, 0.5, 0.5], ["F", "12d", 0.25, 0, 0.5], ["F", "12e", 0.2848, 0, 0]], "relaxed_in": "r²SCAN", "starting_structure": "a calculated one from the Alexandria database"}, "ground_state": {"method": "r²SCAN", "program": "dft", "energy_above_hull_meV_per_atom": 71, "magnetic_order": "ferromagnetic", "kind_of_order_is_decided_in_this_method": false}, "notes_on_the_results": {"notes": ["With the transitions between bands, the lowest plasmon lies at 0.78 eV, where the mean ε₁ rises through zero and ε₂, with the free electrons' part, is 0.50.", "The mean ε₂ of the transitions between bands is already over 1 at 0.3 eV, the lowest energy that is looked at, so no onset is given. But it falls under 1 higher up. Counting only energies below 5 eV, it stays there longest from 0.65 eV, and that stretch ends at 9.98 eV. It stays under 1 from the plasmon up to 9.98 eV, which is a clear window of 9.20 eV.", "Between 0.5 and 5 eV, a small sphere of it in water absorbs with its most prominent peak at 4.32 eV, where its cross-section for each volume is 1.5 μm² per μm³ and ε is 2.3 + 0.11i. The sphere's plasmon needs ε₁ near −3.5 and a small ε₂.", "The remaining notes are on the crystal's structure and ground state.", "The magnetic order is undecided, since the lowest states are too close to rank with confidence.", "The ground state's Fermi level lies less than 0.1 eV below a gap of about 8.2 eV, with 1 hole between them for every 20 atoms. A functional without exact exchange, or a high symmetry, can spread out a carrier that the real crystal traps."]}, "run_times": {"this_property": ["r²SCAN single point with independent-particle optics (20 atoms, 7×7×7 k-mesh, 179 bands, k·p interpolation between the k-points, spin-polarised): 74 s on 16 vCPUs (Intel Xeon)."]}}